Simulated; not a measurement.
{"formula": "BaMn2Sb2", "space_group": "I4/mmm", "property": "relaxed structure and ground state", "method": {"name": "r²SCAN0", "program": "dft", "in_general": "The crystal is relaxed with density functional theory in a plane-wave PAW code, using r²SCAN0, a hybrid of r²SCAN with a quarter of exact exchange, with spin. DFT starts from a learned potential's guess (PET-MAD or PET-OMat) where that lies near the starting structure, and from the starting structure too where the guess goes far. A few collinear magnetic orders are tried wherever a moment survives, and the relaxation keeps the starting symmetry unless such an order lowers it. All this is at 0 K, for perfectly ordered crystals, without zero-point energy, spin–orbit coupling, a Hubbard U or long-range dispersion forces. Here r²SCAN relaxes each crystal first and searches its magnetic orders. r²SCAN0 then relaxes it again on a coarser k-mesh, and its energy is corrected to the usual mesh by the change that r²SCAN shows between the two. In HSE06, where we tested it, that leaves an error of about 2 meV per atom in an insulator, and up to 20 in a metal. Where both functionals give a crystal no moments and a gap of over 0.15 eV, and r²SCAN shows that the coarser mesh displaces its structure, that is corrected in the same way."}, "structure": {"cell": {"a": 4.478, "c": 14.619}, "sites": [["Ba", "2a", 0, 0, 0], ["Mn", "4d", 0, 0.5, 0.25], ["Sb", "4e", 0, 0, 0.3654]], "relaxed_in": "r²SCAN0", "starting_structure": "a calculated one from the Materials Project", "before_relaxation": {"space_group": "I4/mmm", "cell": {"a": 4.53, "c": 12.944}, "sites": [["Ba", "2a", 0, 0, 0], ["Mn", "4d", 0, 0.5, 0.25], ["Sb", "4e", 0, 0, 0.3638]]}}, "values": {"volume_Å3_per_atom": 29.32, "density_g_per_cm3": 5.56, "formation_energy_eV_per_atom": -0.926, "band_gap_eV": 1.69, "least_direct_gap_eV": 1.95, "magnetic_order": "antiferromagnetic", "net_spin_moment_μB_per_formula_unit": 0.0, "largest_atomic_spin_moment_μB": 4.51}, "notes_on_the_results": {"notes": ["Relaxed BaMn₂Sb₂: space group I4/mmm, 5 atoms in the primitive cell, 29.32 Å³ per atom, 5.56 g/cm³", "Neighbours: Ba has 8 Sb at 3.73 Å. Mn has 4 Sb at 2.80 Å and 4 Mn at 3.17 Å. Sb has 4 Mn at 2.80 Å and 4 Ba at 3.73 Å. The shortest Sb–Sb distance is 3.94 Å.", "Formation energy: −0.926 eV per atom, from bcc Ba (space group Im-3m), antiferromagnetic δ-Mn (space group Im-3m, not its usual form) and rhombohedral Sb (space group R-3m).", "Magnetism: antiferromagnetic, with no net moment. Spins are opposed in all of the Mn–Mn pairs at 3.17 Å and in none at 4.48 Å. The spins form alternating (101) layers, 2.1 Å apart. The moments within atomic spheres, whose radii are about 0.4 of each atom's shortest bond and so grow with it, are Mn ±4.51 μB. r²SCAN searched the magnetic orders from 12 collinear starts, and its best with opposed spins was then relaxed in r²SCAN0, as were parallel spins. In r²SCAN0 it lies 187 meV per Mn below them. On r²SCAN0's own k-mesh, which can miss the band edges, the parallel state's gap is 0.46 eV, against this one's 1.69. In r²SCAN itself, the best order with opposed spins lies 307 meV per Mn below parallel spins. The parallel state has little or no gap there.", "r²SCAN had relaxed the crystal to 28.17 Å³ per atom.", "Band gap (r²SCAN0): 1.69 eV, indirect, from a point near k = (0.03, 0.03, 0) to a point near k = (0, 0, 0.67). At their nearest, the two edges' k-points lie 0.29 Å⁻¹ apart. The least direct gap is 1.95 eV, at Γ. On this structure r²SCAN's gap is 0.60 eV, and its least direct gap is 0.86 eV. Here k is in the reciprocal axes of the conventional cell."]}, "run_times": {"this_calculation": ["r²SCAN single point, 22 runs (spin-polarised): from 5 s (5 atoms, 75 k-points) to 26 s (5 atoms, 800 k-points) on 4 vCPUs, summing to 4.3 min.", "r²SCAN single point (10 atoms, 144 k-points, spin-polarised, light settings): 5 s on 16 vCPUs (AMD EPYC).", "r²SCAN relaxation, 2 runs (5 atoms, spin-polarised): 26 s (147 k-points, 6 steps) and 28 s (256 k-points, 7 steps) on 4 vCPUs (Intel Xeon).", "r²SCAN relaxation (5 atoms, 288 k-points, spin-polarised, 4 steps): 9 s on 16 vCPUs (Intel Xeon).", "r²SCAN0 single point, 2 runs (5 atoms, 75 k-points, spin-polarised): 20 to 27 s each on 16 vCPUs (AMD EPYC).", "r²SCAN0 single point, 3 runs (5 atoms, 75 k-points, spin-polarised): 57 to 94 s each on 16 vCPUs, summing to 3.6 min.", "r²SCAN0 relaxation (5 atoms, 75 k-points, spin-polarised, 5 steps): 55 s on 16 vCPUs (AMD EPYC).", "r²SCAN0 relaxation (5 atoms, 75 k-points, spin-polarised, 5 steps): 5.6 min on 16 vCPUs (Intel Xeon).", "r²SCAN single point with band energies, 3 runs (5 atoms, 288 k-points, spin-polarised): from 15 s (bands at 15 k-points) to 27 s (bands at 87 k-points) on 4 vCPUs (Intel Xeon), summing to 63 s.", "r²SCAN0 single point with band energies (5 atoms, 75 k-points, bands at 5 k-points, spin-polarised): 39 s on 16 vCPUs (AMD EPYC).", "Together these used 3.6 vCPU-hours."]}}